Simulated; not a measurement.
{"material": "Fm-3m TiN(100) on Imm2 Cu₂SnTe₃(010)", "family": "joints between two conductors", "design": {"substrate": "Cu2SnTe3", "film": "TiN", "fit": 1}, "method": "One abrupt interface between two stoichiometric slabs in vacuum, at 0 K, with the film strained to the substrate. Indices are on the axes of each space group's standard setting. Each crystal was relaxed beforehand in r²SCAN+rVV10 in VASP. The learned potential PET-MAD ranked its faces and endings, and with D3 chose the arrangement, and but for magnetic metals and some other magnets set the film's thinning and inner displacements and each slab's far face, which DFT holds as they are. r²SCAN+rVV10 in our DFT code (PAW, 480 eV, dipole correction) relaxed up to 6 Å on each side of the interface, and the same atoms of each slab alone, for up to three pairs of endings. The values are those of the pair with the highest work of separation less the cost of its two cuts, which is the potential's less what the bare slabs gain in DFT.", "check_against_measurements": {"summary": "The works were compared with published values for 30 pairs. The 6 pairs of solid elements, whose values rest on estimated surface energies, were 0.27 J/m² off (root mean square), but the 24 of a metal on a carbide, nitride or boride, mostly measured as liquid drops and then raised by 28% (the median by which the solid metals' calculated surface energies exceed their liquids' measured surface tensions), were 1.3 J/m² too high on average, and their differences hardly beat predicting none (1.15 against 1.26 J/m²). The work functions of 41 faces, nearly all of elements, were 0.31 eV off, and 0.11 eV too low on average. Works between other compounds, and the distance, are unchecked. About a fifth of the library was added after this comparison: most of its magnets, ordered alloys and semimetals, every crystal of over 24 atoms, and those with Pr, Nd or a noble gas.", "properties": {"work of separation": {"bar": "missed, with an error in a change of 1.18 J/m², against a bar of 0.45 and 1.44 for predicting no change", "least_change_taken_as_resolved": "1.45 J/m²"}, "contact potential": {"bar": "missed, with an error in a change of 0.41 eV, against a bar of 0.30 and 0.82 for predicting no change", "least_change_taken_as_resolved": "0.45 eV"}}}, "warnings": ["Nothing tests how far the two crystals would react in time, or whether this interface could be grown. Other faces, endings or oxygen contents can give very different values."], "caution": "Some of these results are doubtful; see the notes after them.", "substrate": {"formula": "Cu2SnTe3", "space_group": "Imm2", "lattice_lengths_A": [4.349, 12.919, 6.039], "face": "(010)", "cells_in_the_ending": 1, "outer_planes_before_relaxing": "CuTe, SnTe at 2.3 Å", "on_the_relaxed_bare_face": "each element's outermost atom lies at a depth of 0.0 Å for Te, 0.7 Å for Cu and 2.4 Å for Sn", "bare_work_function_eV": 4.55}, "film": {"formula": "TiN", "space_group": "Fm-3m", "lattice_lengths_A": [4.233, 4.233, 4.233], "face": "(100)", "cells_in_the_ending": 1, "outer_planes_before_relaxing": "TiN, TiN at 2.1 Å", "on_the_relaxed_bare_face": "each element's outermost atom lies at a depth of 0.0 Å for N and 0.2 Å for Ti", "note": "The lattice lengths are the unstrained crystal's, and the bare levels the strained film's.", "bare_work_function_eV": 2.83}, "fit": "6 cells of TiN(100) on 2 of Cu₂SnTe₃(010), with [011] along [001], in 52.5 Å² and 96 atoms; the film is strained by +0.9% and −3.1% in the plane and +0.6% along its normal", "values": {"work_of_separation_J_per_m2": 0.57, "shortest_distance_across_A": 2.01, "contact_potential_eV": -1.72}, "standard_errors": {}, "definitions": {"work_of_separation_J_per_m2": "The energy to part the interface into two relaxed slabs, with the film still strained.", "shortest_distance_across_A": "The shortest distance between an atom of the substrate and one of the film.", "contact_potential_eV": "The film's work function less the substrate's, on the bare faces that join."}, "search": ["the learned potential PET-MAD, with D3's dispersion, relaxed 32 placings, and has a work of separation of 0.74 J/m² for this one", "Cu₂SnTe₃ ends, before relaxing and in one cell of its face, in CuTe, SnTe at 2.3 Å", "TiN ends, before relaxing and in one cell of its face, in TiN, TiN at 2.1 Å"], "other_endings": [], "bonding": "shortest distance across 2.01 Å (N–Cu, the film's atom first); contacts within 1.17 times their covalent radii and 0.7 Å of both atoms' shortest: N–Cu 1.9 per nm² at 2.01 Å, Ti–Te 3.8 per nm² at 2.94 Å", "structure": {"cell_A": [[0.0, 6.039, 0.0], [-8.699, 0.0, 0.0], [0.0, 0.0, 38.4]], "symbols": "Te Cu Sn Te Cu Te Te Cu Sn Te Cu Te Te Cu Sn Te Cu Te Te Cu Sn Te Cu Te Ti N Ti N Ti N Ti N Ti N Ti N Ti N Ti N Ti N Ti N Ti N Ti N Ti N Ti N Ti N Ti N Ti N Ti N Ti N Ti N Ti N Ti N Ti N Ti N Ti N Ti N Ti N Ti N Ti N Ti N Ti N Ti N Ti N Ti N Ti N Ti N", "substrate_atoms": 24, "positions_from_the_learned_potential_A": [[-2.19, 4.52, 6.98], [-4.36, 5.58, 7.69], [-2.18, 3.2, 9.38], [-0.01, 1.37, 9.43], [-8.7, 0.0, 11.61], [-2.17, 4.7, 11.73], [-0.02, 1.72, 13.5], [-2.18, 3.09, 13.77], [-4.23, 0.04, 15.69], [-2.18, 4.19, 16.16], [-2.18, 2.87, 18.59], [-4.34, 1.64, 17.96], [-6.53, 4.52, 6.98], [-0.01, 5.58, 7.69], [-6.53, 3.2, 9.38], [-4.36, 1.37, 9.43], [-4.35, 0.0, 11.61], [-6.52, 4.7, 11.73], [-4.33, 1.72, 13.5], [-6.52, 3.01, 13.65], [-0.13, 0.05, 15.69], [-6.53, 4.43, 15.81], [-6.52, 2.79, 17.68], [-0.01, 1.64, 17.96], [-7.98, 2.81, 31.23], [-0.73, 1.3, 31.42], [-0.73, 1.3, 29.22], [-7.98, 2.81, 29.24], [-7.98, 2.81, 27.13], [-0.73, 1.3, 27.1], [-0.73, 1.3, 24.96], [-7.98, 2.81, 25.02], [-7.99, 2.79, 22.89], [-0.73, 1.3, 22.85], [-0.72, 1.27, 20.78], [-7.97, 2.83, 20.78], [-5.08, 2.81, 31.23], [-6.53, 1.3, 31.42], [-6.53, 1.3, 29.22], [-5.08, 2.81, 29.24], [-5.08, 2.81, 27.13], [-6.53, 1.3, 27.1], [-6.53, 1.3, 24.97], [-5.08, 2.81, 25.02], [-5.07, 2.79, 22.89], [-6.53, 1.3, 22.86], [-6.53, 1.3, 20.84], [-5.09, 2.83, 20.77], [-2.18, 2.81, 31.23], [-3.63, 1.3, 31.42], [-3.63, 1.3, 29.22], [-2.18, 2.81, 29.24], [-2.18, 2.81, 27.13], [-3.63, 1.3, 27.1], [-3.63, 1.3, 24.96], [-2.18, 2.81, 25.0], [-2.18, 2.79, 22.86], [-3.63, 1.3, 22.85], [-3.65, 1.27, 20.78], [-2.18, 2.83, 20.66], [-7.98, 5.83, 31.23], [-0.73, 4.32, 31.42], [-0.73, 4.32, 29.22], [-7.98, 5.83, 29.24], [-7.98, 5.83, 27.13], [-0.73, 4.32, 27.1], [-0.73, 4.32, 24.97], [-7.98, 5.83, 25.02], [-7.99, 5.84, 22.89], [-0.74, 4.32, 22.86], [-0.72, 4.33, 20.86], [-7.97, 5.81, 20.74], [-5.08, 5.83, 31.23], [-6.53, 4.32, 31.42], [-6.53, 4.32, 29.22], [-5.08, 5.83, 29.24], [-5.08, 5.83, 27.13], [-6.53, 4.32, 27.1], [-6.53, 4.32, 24.98], [-5.08, 5.83, 25.02], [-5.07, 5.84, 22.89], [-6.53, 4.32, 22.88], [-6.53, 4.32, 20.9], [-5.09, 5.81, 20.74], [-2.18, 5.83, 31.23], [-3.63, 4.32, 31.42], [-3.63, 4.32, 29.22], [-2.18, 5.83, 29.24], [-2.18, 5.83, 27.13], [-3.63, 4.32, 27.1], [-3.63, 4.32, 24.97], [-2.18, 5.83, 25.01], [-2.18, 5.85, 22.87], [-3.62, 4.32, 22.86], [-3.64, 4.33, 20.86], [-2.18, 5.83, 20.69]], "relaxed_positions_A": [[-2.19, 4.52, 6.98], [-4.36, 5.58, 7.69], [-2.18, 3.2, 9.38], [-0.01, 1.37, 9.43], [-8.7, 0.0, 11.61], [-2.17, 4.7, 11.73], [-0.02, 1.73, 13.47], [-2.18, 3.06, 13.76], [-4.2, 0.06, 15.68], [-2.18, 4.12, 16.18], [-2.18, 2.84, 18.66], [-4.34, 1.65, 17.99], [-6.53, 4.52, 6.98], [-0.01, 5.58, 7.69], [-6.53, 3.2, 9.38], [-4.36, 1.37, 9.43], [-4.35, 0.0, 11.61], [-6.52, 4.7, 11.73], [-4.34, 1.73, 13.47], [-6.53, 3.01, 13.66], [-0.15, 0.06, 15.68], [-6.53, 4.45, 15.8], [-6.53, 2.75, 17.61], [-0.01, 1.65, 17.99], [-7.98, 2.8, 31.24], [-0.73, 1.29, 31.43], [-0.73, 1.29, 29.23], [-7.98, 2.8, 29.25], [-7.98, 2.8, 27.14], [-0.73, 1.29, 27.11], [-0.73, 1.3, 24.97], [-7.98, 2.8, 25.03], [-7.99, 2.79, 22.91], [-0.73, 1.29, 22.86], [-0.71, 1.26, 20.82], [-7.97, 2.82, 20.79], [-5.08, 2.8, 31.24], [-6.53, 1.29, 31.43], [-6.53, 1.29, 29.23], [-5.08, 2.8, 29.25], [-5.08, 2.8, 27.14], [-6.53, 1.29, 27.11], [-6.53, 1.29, 24.97], [-5.08, 2.8, 25.03], [-5.07, 2.79, 22.91], [-6.53, 1.3, 22.87], [-6.53, 1.3, 20.86], [-5.09, 2.82, 20.79], [-2.18, 2.8, 31.24], [-3.63, 1.29, 31.43], [-3.63, 1.29, 29.23], [-2.18, 2.8, 29.25], [-2.18, 2.8, 27.14], [-3.63, 1.29, 27.11], [-3.63, 1.3, 24.97], [-2.18, 2.8, 25.01], [-2.18, 2.78, 22.89], [-3.63, 1.29, 22.86], [-3.65, 1.26, 20.81], [-2.18, 2.83, 20.66], [-7.98, 5.82, 31.24], [-0.73, 4.31, 31.43], [-0.73, 4.31, 29.23], [-7.98, 5.82, 29.25], [-7.98, 5.82, 27.14], [-0.73, 4.31, 27.11], [-0.73, 4.31, 24.97], [-7.98, 5.82, 25.03], [-7.99, 5.84, 22.92], [-0.74, 4.31, 22.86], [-0.71, 4.34, 20.87], [-7.97, 5.8, 20.77], [-5.08, 5.82, 31.24], [-6.53, 4.31, 31.43], [-6.53, 4.31, 29.23], [-5.08, 5.82, 29.25], [-5.08, 5.82, 27.14], [-6.53, 4.31, 27.11], [-6.53, 4.31, 24.98], [-5.08, 5.82, 25.03], [-5.07, 5.84, 22.92], [-6.53, 4.31, 22.88], [-6.53, 4.32, 20.9], [-5.09, 5.8, 20.77], [-2.18, 5.82, 31.24], [-3.63, 4.31, 31.43], [-3.63, 4.31, 29.23], [-2.18, 5.82, 29.25], [-2.18, 5.82, 27.14], [-3.63, 4.31, 27.11], [-3.63, 4.31, 24.97], [-2.18, 5.82, 25.02], [-2.18, 5.84, 22.89], [-3.63, 4.31, 22.86], [-3.65, 4.34, 20.87], [-2.18, 5.82, 20.73]], "largest_force_eV_per_A": 0.018}, "notes_on_the_results": {"warnings": ["Cu₂SnTe₃ has few states at its Fermi level, which its faces, strain or doping can therefore move, and it's calculated without spin–orbit coupling."]}, "run_times": ["structure search with the learned potential PET-MAD and D3 (96 atoms): 100 s on 16 vCPUs (Intel Xeon).", "r²SCAN+rVV10 relaxation of a slab in our DFT code, 3 runs (24 to 96 atoms): 38 to 209 s each on 16 vCPUs (AMD EPYC).", "r²SCAN+rVV10 single point of a slab in our DFT code (96 atoms): 248 s on 60 vCPUs (AMD EPYC).", "r²SCAN+rVV10 single point of a slab in our DFT code, 2 runs (24 to 72 atoms): 99 to 203 s each on 16 vCPUs (AMD EPYC)."]}